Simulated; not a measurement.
{"formula": "Sc6PuO12", "space_group": "R-3", "property": "refractive index and optical absorption", "method": {"name": "r²SCAN by independent particles, moved to HSE06's gap, without excitons, local fields, phonons or spin–orbit coupling", "program": "dft", "known_error": "We have no test on magnets, and in our tests on 54 other crystals with direct gaps over 1.2 eV, it missed the refractive index measured below the gap by 3% on average."}, "notes": ["Spin–orbit coupling, which is left out, splits a partly filled f shell, and may change the gap and this spectrum markedly.", "The onsets share the error of HSE06's gap. We have no test on such magnets, and in our tests on four magnetic dioxides of actinides HSE06 missed the measured gap by 0.3 eV on average.", "Coordinates of k are in the reciprocal axes of the conventional cell.", "The remaining notes are on the crystal's structure and ground state.", "A partly filled 5f shell has several states in r²SCAN, and a calculation can end in one that is up to 0.1 eV per atom above the lowest, with another gap and another ranking of the magnetic orders.", "r²SCAN puts the filled 5f levels of plutonium too high and the empty ones too low, so the real gap may be much wider than r²SCAN's, as it was by 1.5 to 2 eV in our tests of three dioxides.", "r²SCAN can choose the wrong magnetic order, or give one to a crystal that really has none."], "caution": "Some of these results are doubtful; see the notes after them.", "values": {"refractive_index_at_long_wavelengths": 2.1, "electronic_permittivity": 4.41, "refractive_index_at_589_nm": 2.16, "refractive_index_at_589_nm_by_polarisation": {"across c": 2.18, "along c": 2.11}, "birefringence_at_long_wavelengths": 0.064, "birefringence_at_589_nm": 0.07, "abbe_number": 25, "onset_of_direct_absorption_at_1_per_μm_eV": 2.89, "onset_above_band_gap_eV": 0.09, "onset_of_direct_absorption_at_10_per_μm_eV": 4.59, "direct_absorption_at_589_nm_per_μm": 0, "efficiency_of_an_ideal_solar_cell_0.5_μm_thick_by_direct_absorption_percent": 2.1}, "structure": {"cell": {"a": 9.394, "c": 8.795}, "sites": [["Sc", "18f", 0.0294, 0.246, 0.6367], ["Pu", "3a", 0, 0, 0], ["O", "18f", 0.023, 0.1967, 0.8787], ["O", "18f", 0.0234, 0.2143, 0.3929]], "relaxed_in": "r²SCAN", "starting_structure": "a calculated one from the Alexandria database"}, "ground_state": {"method": "r²SCAN", "program": "dft", "energy_above_hull_meV_per_atom": 17, "magnetic_order": "ferromagnetic", "kind_of_order_is_decided_in_this_method": false}, "notes_on_the_results": {"notes": ["Every transition is moved up by 1.83 eV, which makes the least direct gap 2.80 eV, as in HSE06. That is also its band gap.", "The transition across r²SCAN's least direct gap, at the zone-boundary point k = (0, 1, 0.5), is forbidden or nearly so: its Kane energy 2|p|²/m is under 0.01 eV. No transition at that point up to 3.0 eV higher has a mean Kane energy of 1 eV.", "Some polarisation reaches 1 per μm at 2.86 eV, and each has done so by 3.58 eV. But they don't all reach it at once until 3.91 eV. By axis, it is first reached at 2.88 eV across c and 2.90 eV along c.", "Up to 10 eV, the mean ε₂, smoothed by 0.1 eV, has a peak of 6.1 at 8.6 eV.", "Sunlight (AM1.5G) offers 3.1 mA/cm² above the band gap of 2.80 eV, of which a film 500 nm thick on a mirror, with no reflection at its front, absorbs 0.9. With only the radiative loss of a perfect absorber with that gap, a film's efficiency would be 2.1%. That is as uncertain as the absorption near the edge.", "The shift exceeds the gap that it corrects, so the strength of the absorption near the edge is uncertain. Where that absorption is strong, the index is uncertain too, even at long wavelengths. In a magnet one shift for all transitions is crude, and those within an ion's own shell, which colour many such crystals, are missing. Its magnetic order, with its orbitals, has less symmetry than the given structure, and so adds to any difference between polarisations. Domains, or warmth, would average that part out. With Pu, spin–orbit coupling could lower the edge by anything from almost nothing to about 1.2 eV, and no value from this spectrum is corrected for that. If p, d or f levels of Pu form a band edge, spin–orbit coupling mixes them, which can brighten a weak or forbidden transition, though not one that parity forbids, and can shrink the spread between polarisations. r²SCAN misplaces the f levels of Pu, so the transitions from or to them are unreliable.", "The order of its spins splits polarisations that the given structure makes alike, so the spread of the onsets is unsure, and the birefringence may owe something to that order.", "The remaining notes are on the crystal's structure and ground state.", "The ground state's moments on plutonium are the spins alone, without the orbital moments that spin–orbit coupling brings. The real moments on plutonium, and their order, may be quite different, or they may vanish.", "The magnetic order is undecided, since the lowest states are too close to rank with confidence.", "A distortion to a lower symmetry strains the crystal by up to 0.6% and shifts atoms by up to 0.03 Å, which is averaged out in the structure that is given."]}, "run_times": {"this_property": ["HSE06 single point with band energies, 2 runs (19 atoms, 36 k-points, bands at 9 k-points, spin-polarised): 6.5 to 8.6 min each on 16 vCPUs.", "PBEsol+U single point, 2 runs (19 atoms, 18 k-points, spin-polarised): 16 to 24 s each on 4 vCPUs (Intel Xeon).", "PBEsol+U search for the lowest filling of the orbitals (19 atoms, 18 k-points, spin-polarised, light settings): 99 s on 4 vCPUs (Intel Xeon).", "r²SCAN single point with independent-particle optics, 2 runs (19 atoms, 200 k-points, spin-polarised): 1.9 min (1 k-point for the optics, 66 empty bands) and 10 min (94 empty bands, k·p interpolation between the k-points) on 16 vCPUs (Intel Xeon).", "Together these used 7.5 vCPU-hours."]}}